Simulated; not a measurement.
{"formula": "MgMo3S4", "space_group": "P-1", "property": "point defect", "of": {"defect": "Mg vacancy"}, "method": {"name": "r²SCAN supercell at one k-point, searched from several starting structures in PBEsol, corrected for its size, and set against HSE06's band edges", "program": "VASP 6.6.1, with our DFT code for the band edges and the permittivity, and pydefect 0.10.1 for the correction"}, "notes": ["Charges from +2 to −2 were calculated, in a supercell of 48 atoms whose images lie 9.5 Å apart. There, at one mean-value k-point, away from Γ, VASP relaxed eleven defect structures with PBEsol, and then, with r²SCAN, the best at each charge that the defect held. A relaxation stops, often at its first step in the second functional, once it is predicted to gain under 4 meV more in the first or 8 meV in the second, and that gain is counted. One that runs out of steps may have up to 50 meV left. The size correction (after Kumagai and Oba) uses a static permittivity of 15 to 26 by axis.", "Two or more of the vacancy's holes can bond the anions around it in many ways, and the search began from few of those. In our tests on cations' vacancies a wider one lowered some states by over 1 eV, and changed the stable charges of 25 of 38, mostly by adding a positive one low in the gap. So at the charges that hold that many holes the energy may be too high, and a stable charge or a level may be missing or wrong. Whether a charge more positive than −1 is stable isn't known, since that turns on an energy that this method can't give.", "The remaining notes are on the crystal's structure and ground state.", "The gap in r²SCAN is typically 20 to 30% too narrow, by our tests."], "caution": "Some of these results are doubtful; see the notes after them.", "values": {"host_band_gap_eV": 1.89, "stable_charges": [-1, -2], "further_charges_may_be_stable": true, "transition_levels": [{"charges": "-1/-2", "above_valence_band_eV": null, "below_conduction_band_eV": null}], "formation_energy_with_fermi_level_at_valence_band_top_eV": {"-1": null, "-2": 1.23}, "formation_energy_with_fermi_level_in_mid_gap_eV": -0.66, "growth_for_these_energies": {"favours_the_defect": "most", "chemical_potentials_from_elements_at_0_K_eV": {"Mg": -2.02}, "in_equilibrium_with": ["elemental Mo", "solid MoS₂ from the Materials Project"]}, "opposite_growth": {"chemical_potentials_from_elements_at_0_K_eV": {"Mg": -1.84}, "in_equilibrium_with": ["elemental Mo", "solid MgS from the Materials Project"], "adds_to_formation_energy_eV": 0.17}}, "structure": {"cell": {"a": 6.691, "b": 6.627, "c": 6.571, "alpha": 98.09, "beta": 90.94, "gamma": 100.07}, "sites": [["Mg", "2i", 0.1026, 0.291, -0.0169], ["Mo", "2i", 0.2359, 0.0313, 0.4164], ["Mo", "2i", 0.3962, 0.7282, 0.5411], ["Mo", "2i", 0.4562, 0.0957, 0.7694], ["S", "2i", 0.1128, 0.8767, 0.7312], ["S", "2i", 0.2101, 0.673, 0.2027], ["S", "2i", 0.2894, 0.3616, 0.636], ["S", "2i", 0.402, 0.2061, 0.1441]], "relaxed_in": "r²SCAN", "starting_structure": "a calculated one from the Materials Project"}, "ground_state": {"method": "r²SCAN", "program": "our DFT code", "energy_above_hull_meV_per_atom": 0, "magnetic_order": "none"}, "notes_on_the_results": {"notes": ["Aligned by the mean electrostatic potential, HSE06's valence-band top lies 0.37 eV below r²SCAN's, and its conduction-band bottom 0.19 eV above r²SCAN's, whose gap is 1.33 eV with the supercell's settings. Unless it is said below, a deep level stays put while those edges move, so its depth changes by that edge's shift.", "The level (−1/−2) isn't settled: at a charge of −1, its hole might trap itself in so polar a crystal, and no distortion that would trap it was calculated. It isn't known whether the defect can turn positive.", "At a charge of −2, its 5 nearest S (at first 2.44 to 2.70 Å away) move by under 0.05 Å on average.", "These further numbers aren't settled. With a calculated band mass of 1.1 free-electron masses, a hydrogen-like model would bind the hole at a charge of −1 by roughly 0.17 eV.", "These numbers aren't settled, and are only for information. With the Fermi level at the valence-band top, the formation energy came out at 1.01 eV or less at a charge of 0 and 1.06 eV or less at −1. A bound isn't a run's energy, but that of the next charge with a weakly bound carrier added.", "With the Fermi level less than 1.28 eV below the conduction-band bottom its energy is below zero, so it would form until it had pushed the Fermi level back.", "The remaining notes are on the crystal's structure and ground state.", "The crystal's relaxation moved far from the starting structure."], "on_the_method": {"known_error": "This sort of defect wasn't checked systematically, but donors' levels deeper than 0.1 eV were 0.4 eV from measured ones on average, and anion vacancies' 0.6 eV; formation energies were 0.5 eV off for Schottky and Frenkel pairs, nearly all in halides, and a like calculation of neutral oxygen vacancies was 0.8 eV off."}}, "run_times": {"this_property": ["Our DFT code, r²SCAN single point (16 atoms, 36 k-points): 9 s on 4 vCPUs (AMD EPYC).", "Our DFT code, HSE06 single point with band energies (16 atoms, 60 k-points, bands at 10 k-points): 6.1 min on 16 vCPUs (Intel Xeon).", "Our DFT code, r²SCAN single point with band energies (16 atoms, 80 k-points, bands at 4 k-points): 5 s on 16 vCPUs (AMD EPYC).", "Our DFT code, r²SCAN DFPT Γ-point phonons, permittivity and Born charges with their ground state (16 atoms, 90 k-points, further k-points of its own for the field's response): 74 s on 16 vCPUs (AMD EPYC).", "pydefect, finite-size charge corrections, 9 runs: 2 to 4 s each on 4 vCPUs, summing to 25 s.", "Its runs, timed or not, include those on the perfect crystal, and any on an element, but not those behind its hull of competing phases."]}}